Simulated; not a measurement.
{"formula": "Cs6H3ClF2", "space_group": "C2/m", "property": "spin–orbit splittings at the band edges", "method": {"name": "r²SCAN with spin–orbit coupling", "program": "dft", "known_error": "In our tests on 11 semiconductors with no atom heavier than tellurium, r²SCAN's split-off energies were typically 5% under the measured ones (in Carrier and Wei, arXiv:cond-mat/0403409), while its gaps are usually too narrow, and its spin splittings have had only one test against measurement (Sakano et al., arXiv:1205.3005)."}, "notes": ["The bands, and so the gap, were made self-consistent with spin–orbit coupling, with no atom moved.", "The crystal has an inversion, which with time reversal keeps every level twofold, so no band's spins are split.", "Coordinates of k are in the reciprocal axes of the conventional cell.", "The remaining notes are on the crystal's structure and ground state.", "The gap in r²SCAN+rVV10 is typically 20 to 30% too narrow, by our tests."], "values": {"r²SCAN_gap_without_the_coupling_eV": 3.62, "r²SCAN_gap_with_the_coupling_eV": 3.62, "valence_top_at": "zone-boundary point k = (0.5, 0.5, −0.5)", "conduction_bottom_at": "zone-boundary point k = (1, 0, −0.5)", "valence_spin_splitting_meV": 0, "valence_spin_splitting_coefficient_α_eV_Å": 0, "conduction_spin_splitting_meV": 0, "conduction_spin_splitting_coefficient_α_eV_Å": 0}, "structure": {"cell": {"a": 19.39, "b": 4.423, "c": 8.968, "beta": 103.34}, "sites": [["Cs", "4i", 0.1699, 0, 0.0729], ["Cs", "4i", 0.1754, 0, 0.6047], ["Cs", "4i", 0.4924, 0, 0.2201], ["H", "2a", 0, 0, 0], ["H", "4i", 0.3372, 0, 0.6713], ["Cl", "2c", 0, 0, 0.5], ["F", "4i", 0.3285, 0, 0.1576]], "relaxed_in": "r²SCAN+rVV10", "starting_structure": "a calculated one from the Alexandria database"}, "ground_state": {"method": "r²SCAN+rVV10", "program": "dft", "energy_above_hull_meV_per_atom": 34, "magnetic_order": "none"}, "notes_on_the_results": {"notes": ["Without the coupling, the valence edge at the zone-boundary point k = (0.5, 0.5, −0.5) has three levels within 95 meV. With it, the second pair of levels there lies 26 meV lower than the first, and the third 94 meV lower. The closest fit to one threefold level has a split-off energy of under 1 meV. That doesn't count as a value, since unrelated levels can fit so small an energy by chance.", "Without the coupling, the conduction edge isn't a threefold level that lies clear of the other bands, so it gets no split-off energy."]}, "run_times": {"this_property": ["r²SCAN single point, 2 runs (12 atoms): 10 s (24 k-points) and 28 s (120 k-points) on 4 vCPUs (Intel Xeon).", "r²SCAN single point with band energies (12 atoms, 24 k-points, bands at 66 k-points): 13 s on 16 vCPUs (Intel Xeon).", "r²SCAN single point with band energies (12 atoms, 24 k-points, bands at 37 k-points): 22 s on 4 vCPUs (Intel Xeon).", "r²SCAN+SOC single point with band energies (12 atoms, 24 k-points, with a search for the band edges over many further k-points): 15 s on 16 vCPUs (Intel Xeon).", "Together these used 11 vCPU-minutes."]}}